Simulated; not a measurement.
{"formula": "La2FeSnO6", "space_group": "R-3", "property": "Bader charges", "method": {"name": "r²SCAN+U (U = 2.5 eV on Fe), with Bader's analysis of the density", "program": "our DFT code", "known_error": "In our tests on over 100 crystals, our DFT code's and VASP's mean charges of an element differed by 0.01 e in the median, and by about 0.3 e at most, in perchlorates, where our DFT code's match a calculation with all the electrons."}, "notes": ["A Bader charge is not an oxidation state: in a salt it's usually smaller, and in an alloy it also counts how the atoms share the space.", "Our own script averages the atoms' charges, and gives any maximum of the density on a bond between two like atoms of a non-metal or metalloid to those atoms.", "The values leave out spin–orbit coupling.", "The remaining notes are on the crystal's structure and ground state.", "In our tests on oxides, the gap in r²SCAN with a U missed measured ones by 0.5 eV on average, and was about as often too wide as too narrow.", "r²SCAN+U can choose the wrong magnetic order, or give one to a crystal that really has none."], "caution": "The crystal's structure or ground state is in some doubt; see the notes after the results.", "values": {"mean_charges_e": {"La": 2.14, "Fe": 1.47, "Sn": 2.52, "O": -1.38}, "mean_basin_volumes_Å3": {"La": 18.2, "Fe": 9.1, "Sn": 9.4, "O": 12.8}}, "structure": {"cell": {"a": 5.811, "c": 13.518}, "sites": [["La", "6c", 0, 0, 0.2489], ["Fe", "3a", 0, 0, 0], ["Sn", "3b", 0, 0, 0.5], ["O", "18f", 0.0113, 0.4146, 0.2514]], "relaxed_in": "r²SCAN+U (U = 2.5 eV on Fe)", "starting_structure": "a calculated one from the Alexandria database"}, "ground_state": {"method": "r²SCAN+U", "program": "our DFT code", "energy_above_hull_meV_per_atom": 49, "magnetic_order": "antiferromagnetic"}, "notes_on_the_results": {"notes": ["The remaining notes are on the crystal's structure and ground state.", "The lowest calculated mixture of competing phases rests on the fitted energy of Fe, with which that metal's compounds are usually off by 0.1 eV for each of its atoms, and seldom by over 0.3. Alloys and other metal-rich compounds of Fe are left out in r²SCAN+U, and one of them might lower the mixture."]}, "run_times": {"this_property": ["Our DFT code, r²SCAN+U single point with Bader charges (20 atoms, 162 k-points, spin-polarised): 60 s on 16 vCPUs (AMD EPYC)."]}}